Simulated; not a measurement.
{"formula": "Zr5TiAu2", "space_group": "P-4m2", "property": "relaxed structure and formation energy", "method": {"name": "r²SCAN", "program": "our DFT code", "known_error": "On alloys and other crystals with few anions or none in our tests, it missed measured formation enthalpies by 0.05 eV per atom and volumes by 1.5% on average. Its competing phases and elements may have used any of our builds. Put on one zero, their energies agreed within 0.13 meV per atom in nine of ten, but about one magnetic run in fifty ended in another state."}, "notes": ["A learned potential took the relaxation's first steps, and DFT finished it. No distortion of lower symmetry was looked for, except any that an order of spins or orbitals brings, so the crystal may be unstable against one.", "The values with spin–orbit coupling rest on a further run, with no atom moved and the spins started along c. All the others leave it out. In our tests on six compounds, our DFT code and VASP differed by 0.01 eV per atom on average in the coupling's effect on the formation energy.", "The hull is built from a list of measured and predicted phases of these elements, in the same method. Most of those were relaxed by a learned potential and then loosely by DFT, which in a few left the potential's cell as it was.", "In our tests the cohesive energies of 22 transition metals missed by 0.4 eV per atom on average, and a compound carries its elements' errors in proportion.", "The states at the Fermi level are averaged over about 0.1 eV.", "A label such as Zr1 counts that element's sites, in the structure's order.", "The formation energy is relative to ω-Zr (lower in r²SCAN than its usual form), ω-Ti (lower in r²SCAN than its usual form) and fcc Au.", "Our list of phases has no other structure of this formula, so none was compared.", "r²SCAN can give a metal moments that are too large, or that the real one lacks, and can choose the wrong order."], "structure": {"cell": {"a": 5.448, "c": 5.453}, "sites": [["Zr", "1a", 0, 0, 0], ["Zr", "4k", 0.2481, 0.5, 0.2562], ["Ti", "1d", 0, 0, 0.5], ["Au", "2g", 0, 0.5, 0.7531]], "relaxed_in": "r²SCAN", "before_relaxation": {"source": "a calculated one from the Open Quantum Materials Database", "space_group": "P-4m2", "cell": {"a": 5.46, "c": 5.431}, "sites": [["Zr", "1a", 0, 0, 0], ["Zr", "4k", 0.248, 0.5, 0.2529], ["Ti", "1d", 0, 0, 0.5], ["Au", "2g", 0, 0.5, 0.7475]]}}, "values": {"formation_energy_eV_per_atom": -0.358, "energy_above_hull_meV_per_atom": 19, "cohesive_energy_eV_per_atom": 5.36, "band_gap_eV": 0.0, "states_at_fermi_level_per_eV_per_atom": 0.86, "unenhanced_sommerfeld_coefficient_mJ_per_K2_per_mol_of_atoms": 2.02, "density_g_per_cm3": 9.21, "volume_Å3_per_atom": 20.23, "magnetic_order": "antiferromagnetic", "kind_of_order_is_decided_in_this_method": true, "net_moment_μB_per_formula_unit": 0.0, "formation_energy_with_spin_orbit_eV_per_atom": -0.389, "band_gap_with_spin_orbit_eV": 0.0, "states_at_fermi_level_with_spin_orbit_per_eV_per_atom": 0.84, "dimensions_of_bonding": 3, "is_polar": false, "nearest_neighbours_Å": {"Zr–Zr": 2.7, "Zr–Ti": 2.73, "Zr–Au": 3.03}, "neighbours": {"Zr1": "2 Ti at 2.73 Å (180° apart), 4 Au at 3.04 Å and 8 Zr at 3.35 Å", "Zr2": "8 Zr (2 at 2.70 to 2.74 and 6 at 3.29 to 3.40 Å), 4 Au (1 at 3.03, 2 at 3.05 and 1 at 3.06 Å) and 2 Ti at 3.32 Å", "Ti": "10 Zr (2 at 2.73 and 8 at 3.32 Å) and 4 Au at 3.05 Å", "Au": "10 Zr at 3.03 to 3.06 Å and 2 Ti at 3.05 Å [icosahedron]"}, "lowest_mixture_of_other_formulas": [{"formula": "Zr3Au", "space_group": "Pm-3n", "share_of_atoms": 0.833, "formation_energy_eV_per_atom": -0.375, "structure_is_from": "the Materials Project"}, {"formula": "Ti3Au", "space_group": "Pm-3n", "share_of_atoms": 0.167, "formation_energy_eV_per_atom": -0.387, "structure_is_from": "the Materials Project"}], "energy_above_that_mixture_meV_per_atom": 19}, "run_times": {"relaxation_and_ground_state": ["The learned potential PET-MAD, first guess at the structure, which DFT may not use (8 atoms): 11 s on 4 vCPUs (AMD EPYC).", "Our DFT code, r²SCAN single point, 15 runs: from 9 s (8 atoms, 200 k-points, light settings) to 34 s (16 atoms, 128 k-points, spin-polarised, light settings) on 4 vCPUs (AMD EPYC), summing to 4.7 min.", "Our DFT code, r²SCAN single point, 3 runs (16 atoms, spin-polarised): from 28 s (5×5×5 k-mesh, light settings) to 29 s (300 k-points) on 16 vCPUs (AMD EPYC), summing to 85 s.", "Our DFT code, r²SCAN relaxation, 2 runs (8 atoms, 250 k-points): 22 s (5 steps) and 22 s (4 steps) on 4 vCPUs (AMD EPYC).", "Our DFT code, r²SCAN relaxation (16 atoms, 5×5×5 k-mesh, spin-polarised, 4 steps): 25 s on 16 vCPUs (AMD EPYC).", "Our DFT code, r²SCAN single point with band energies (16 atoms, 300 k-points, bands at 94 k-points, spin-polarised): 65 s on 16 vCPUs (AMD EPYC).", "Our DFT code, r²SCAN single point with density of states (16 atoms, 75 k-points, 600-point k-mesh for the density of states, spin-polarised): 29 s on 16 vCPUs (AMD EPYC).", "Our DFT code, r²SCAN+SOC single point with density of states (16 atoms, 75 k-points, 600-point k-mesh for the density of states): 68 s on 16 vCPUs (AMD EPYC).", "Together these used 95 vCPU-minutes."]}}